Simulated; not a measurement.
{"material": "amorphous Si₉₄Zr₆ oxynitride with 22% N", "family": "silicate glasses and oxynitrides", "design": {"base": "Si", "second": "Zr", "second_percent": 6, "third": null, "third_percent": 0, "fourth": null, "fourth_percent": 0, "nitrogen": 22}, "nominal_atomic_percent": {"N": 14.15, "O": 50.16, "Si": 33.55, "Zr": 2.14}, "method": "One cell of this glass, which learned potentials quenched from the melt and DFT then relaxed. One cell's values scatter about the glass's. Springs kept the hot anions from pairing. So fast a quench leaves more disorder than a real glass has, and the composition may really crystallise or unmix. VASP then calculated the cells in r²SCAN+rVV10 at one k-point, without spin. A cell counts as relaxed if no force is over 0.15 eV/Å. A learned potential proposes how the ions follow a strain or a field, and directions in which it slides are pinned. That can leave one cell's modulus a fifth too high. The moduli are Voigt's averages, an upper bound. Neighbours are counted within 1.32 times the cation's usual distance to its three nearest anions, and their means are over the cations. The mean bond length averages each kind of bond's median. The formation energy is from the elements' crystals and molecules, whose runs had their own cutoff and k-meshes, with no correction. The electrons' responses are plain r²SCAN's. The spectrum is of independent electrons on a finer mesh, with the empty bands raised by HSE06's shift. Tauc's line is fitted where α is 30,000 to 200,000 per cm, and no gap is given where it ends well below the cells' lowest transitions. The index is at 633 nm, from ε∞ in a finite field, with that spectrum's dispersion.", "check_against_measurements": {"summary": "Against measurements on dense films and bulk glasses of oxides and oxynitrides, this method's mean error, and its root-mean-square error in a change, were: density 1% low and 5% (45 cases); Young's modulus 18% low and 21% (29 cases); index 1% high and 3% (34 cases); dielectric constant κ 3% low and 37% (76 cases); Tauc gap 13% low and 23% (31 cases, and 1 with no value). Over amorphous materials of all sorts, they were 1% high and 2% for 50 bond lengths, and 1% high and 13% for 53 coordination numbers. No formation energy or thermal conductivity was compared.", "properties": {"density": {"bar": "met", "least_change_taken_as_resolved": "12%"}, "Young's modulus": {"bar": "missed, with an error in a change of 21% (23% among films), against a bar of 11% and 64% for predicting no change", "least_change_taken_as_resolved": "26%"}, "refractive index": {"bar": "missed, with an error in a change of 4.1% among films, against a bar of 3.5% and 19% for predicting no change", "least_change_taken_as_resolved": "7%"}, "dielectric constant κ": {"bar": "missed, with an error in a change of 37% (45% among films), against a bar of 15% and 90% for predicting no change", "least_change_taken_as_resolved": "57%"}, "Tauc gap": {"bar": "missed, with an error in a change of 23%, against a bar of 9% and 39% for predicting no change", "least_change_taken_as_resolved": "26%"}, "mean bond length": {"bar": "missed, with an error in a change of 2.7% among films, against a bar of 2% and 22% for predicting no change", "least_change_taken_as_resolved": "4%"}, "mean coordination number": {"bar": "missed, with an error in a change of 13% (15% among films), against a bar of 10% and 69% for predicting no change", "least_change_taken_as_resolved": "17%"}}}, "atoms_in_the_cell": {"N": 14, "O": 49, "Si": 33, "Zr": 2}, "density_g_per_cm3": 2.588, "youngs_modulus_gpa": 87.668, "mean_coordination": 4.029, "mean_bond_length_angstrom": 1.679, "formation_energy_ev_per_atom": -2.478, "static_dielectric_constant": 5.178, "refractive_index": 1.621, "tauc_gap_ev": 4.562, "bulk_modulus_gpa": 56.502, "shear_modulus_gpa": 35.31, "electronic_dielectric_constant": 2.583, "hse06_gap_between_levels_at_gamma_ev": 4.095, "failures": [], "structure_from_the_learned_potential": {"cubic_cell_side_angstrom": 11.072, "positions_angstrom": {"N": [[5.939, 0.635, 2.042], [9.516, 4.586, 9.269], [9.537, 6.722, 11.029], [7.291, 5.232, 7.905], [5.32, 3.768, 9.251], [5.611, 9.673, 0.214], [0.593, 5.2, 7.703], [2.401, 0.967, 8.9], [1.452, 10.759, 0.213], [1.207, 7.514, 6.382], [9.975, 9.412, 10.575], [10.974, 7.622, 8.57], [6.649, 7.46, 6.49], [7.746, 2.237, 2.25]], "O": [[3.628, 5.74, 10.229], [4.624, 5.816, 7.788], [0.575, 9.773, 2.165], [5.14, 2.452, 4.067], [7.765, 8.652, 2.16], [10.932, 5.705, 4.661], [9.308, 4.202, 0.95], [0.695, 5.348, 10.544], [3.377, 9.704, 9.777], [0.622, 3.04, 9.193], [6.936, 2.173, 10.805], [0.84, 3.177, 6.08], [5.78, 7.97, 3.902], [9.999, 1.156, 9.76], [5.565, 10.222, 8.447], [3.903, 7.58, 5.621], [10.509, 2.244, 1.965], [2.647, 5.214, 5.939], [2.132, 6.45, 3.851], [10.927, 1.626, 4.406], [7.145, 1.603, 4.863], [5.197, 7.779, 9.527], [8.402, 10.894, 8.699], [1.734, 1.198, 2.642], [0.868, 7.895, 0.324], [0.304, 5.949, 2.036], [5.059, 3.918, 0.613], [8.238, 7.723, 8.952], [1.231, 9.814, 8.105], [9.323, 6.678, 6.71], [5.72, 3.655, 6.428], [6.3, 6.815, 1.539], [7.924, 6.43, 3.719], [3.431, 10.378, 6.954], [1.384, 0.684, 6.31], [10.066, 1.315, 6.988], [8.116, 2.512, 8.269], [8.208, 0.052, 0.417], [2.834, 3.184, 10.433], [7.284, 4.945, 10.727], [2.743, 7.545, 8.577], [5.256, 1.138, 6.646], [9.167, 4.014, 6.469], [1.179, 3.8, 3.284], [3.946, 0.713, 0.113], [2.756, 3.448, 7.807], [5.534, 9.734, 5.748], [9.238, 3.88, 3.577], [3.423, 10.322, 2.122]], "Si": [[6.466, 1.734, 3.331], [4.959, 9.41, 9.719], [0.127, 4.578, 9.215], [2.514, 6.772, 5.43], [9.156, 1.261, 8.316], [2.173, 2.615, 9.077], [9.16, 10.883, 10.188], [7.743, 6.877, 7.503], [0.193, 1.716, 5.969], [1.418, 8.226, 7.962], [0.918, 5.425, 3.448], [6.307, 3.646, 10.644], [5.787, 2.252, 5.602], [9.171, 3.142, 2.173], [4.729, 10.824, 1.224], [5.502, 8.106, 5.511], [1.732, 4.271, 6.835], [2.111, 11.046, 7.532], [4.077, 4.197, 10.404], [2.755, 0.042, 10.285], [8.884, 5.105, 10.766], [9.738, 7.894, 9.681], [8.54, 4.065, 7.938], [4.044, 6.713, 8.999], [5.021, 10.641, 6.952], [1.855, 10.831, 1.915], [0.375, 9.445, 0.523], [0.137, 6.456, 0.531], [7.222, 1.202, 1.008], [0.595, 2.269, 3.098], [10.945, 6.648, 7.132], [6.947, 7.43, 2.954], [5.699, 4.586, 7.792]], "Zr": [[9.031, 5.26, 4.892], [7.088, 8.174, 0.419]]}}, "structure_relaxed_by_dft": {"cubic_cell_side_angstrom": 11.027, "positions_angstrom": {"N": [[5.974, 0.619, 2.044], [9.453, 4.554, 9.214], [9.536, 6.692, 10.975], [7.243, 5.207, 7.863], [5.294, 3.811, 9.256], [5.623, 9.552, 0.221], [0.575, 5.192, 7.649], [2.456, 0.984, 8.866], [1.502, 10.729, 0.234], [1.185, 7.527, 6.34], [9.997, 9.396, 10.538], [10.887, 7.616, 8.503], [6.619, 7.456, 6.459], [7.768, 2.229, 2.303]], "O": [[3.562, 5.736, 10.197], [4.559, 5.805, 7.741], [0.626, 9.731, 2.185], [5.13, 2.42, 4.051], [7.692, 8.247, 1.994], [10.852, 5.755, 4.65], [9.223, 4.166, 0.927], [0.699, 5.313, 10.483], [3.385, 9.669, 9.727], [0.621, 3.021, 9.131], [6.982, 2.289, 10.819], [0.87, 3.174, 6.036], [5.752, 7.98, 3.878], [9.975, 1.175, 9.693], [5.583, 10.173, 8.405], [3.882, 7.606, 5.601], [10.537, 2.251, 1.915], [2.628, 5.237, 5.892], [2.112, 6.478, 3.822], [10.921, 1.602, 4.361], [7.124, 1.587, 4.905], [5.162, 7.726, 9.48], [8.409, 10.806, 8.646], [1.805, 1.217, 2.641], [0.914, 7.864, 0.321], [0.299, 5.908, 2.018], [5.033, 3.958, 0.662], [8.176, 7.666, 8.955], [1.19, 9.82, 8.102], [9.255, 6.649, 6.669], [5.67, 3.645, 6.411], [5.893, 6.672, 1.573], [7.613, 6.113, 3.666], [3.419, 10.271, 6.961], [1.431, 0.709, 6.285], [10.039, 1.302, 6.927], [8.06, 2.469, 8.198], [8.212, 0.111, 0.399], [2.813, 3.167, 10.435], [7.232, 5.093, 10.708], [2.698, 7.552, 8.53], [5.166, 1.154, 6.645], [9.115, 3.976, 6.409], [1.213, 3.816, 3.304], [4.023, 0.686, 0.12], [2.762, 3.492, 7.801], [5.535, 9.742, 5.7], [9.343, 3.883, 3.565], [3.464, 10.256, 2.138]], "Si": [[6.481, 1.701, 3.35], [4.965, 9.378, 9.679], [0.115, 4.557, 9.153], [2.495, 6.803, 5.397], [9.125, 1.236, 8.252], [2.178, 2.621, 9.05], [9.161, 10.844, 10.145], [7.698, 6.858, 7.476], [0.22, 1.713, 5.925], [1.366, 8.234, 7.918], [0.901, 5.436, 3.452], [6.286, 3.728, 10.645], [5.742, 2.24, 5.6], [9.192, 3.133, 2.176], [4.78, 10.725, 1.236], [5.479, 8.111, 5.48], [1.735, 4.281, 6.798], [2.12, 11.009, 7.518], [4.035, 4.201, 10.409], [2.799, 0.061, 10.256], [8.864, 5.104, 10.711], [9.695, 7.884, 9.66], [8.483, 4.028, 7.881], [3.97, 6.692, 8.95], [4.997, 10.597, 6.929], [1.905, 10.789, 1.936], [0.422, 9.416, 0.537], [0.165, 6.432, 0.519], [7.24, 1.241, 1.021], [0.647, 2.282, 3.077], [10.884, 6.635, 7.064], [6.746, 7.215, 2.9], [5.645, 4.584, 7.764]], "Zr": [[8.947, 5.243, 4.865], [6.832, 7.79, 0.312]]}}, "run_times": ["melt and quench on the learned potential PET-MAD-S 1.6 (with VASP's single points, to correct its pressure), 6 runs (98 to 101 atoms): 3,751 to 7,976 s each on 4 vCPUs (AMD EPYC, Intel Xeon).", "r²SCAN+rVV10 relaxation in VASP, 6 runs (98 to 101 atoms): 259 to 1,425 s each on 16 vCPUs (AMD EPYC, Intel Xeon).", "r²SCAN response to a field in VASP, 4 runs (98 to 101 atoms): 1,181 to 1,474 s each on 16 vCPUs (AMD EPYC, Intel Xeon).", "r²SCAN+rVV10 force constants in VASP, 4 runs (98 to 101 atoms): 571 to 993 s each on 16 vCPUs (AMD EPYC, Intel Xeon).", "r²SCAN+rVV10 elastic constants in VASP, 6 runs (98 to 101 atoms): 657 to 1,297 s each on 16 vCPUs (AMD EPYC, Intel Xeon).", "HSE06 levels in VASP, 4 runs (98 to 101 atoms): 119 to 182 s each on 16 vCPUs (AMD EPYC).", "r²SCAN optical spectrum in VASP, 4 runs (98 to 101 atoms): 386 to 689 s each on 16 vCPUs (AMD EPYC, Intel Xeon).", "r²SCAN response to a field in VASP (again, by damped steps, as the Born charges had missed their sum rule), 2 runs (98 atoms): 1,313 to 1,850 s each on 16 vCPUs (AMD EPYC, Intel Xeon)."]}